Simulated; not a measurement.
{"material": "A monolayer of NbOI₂, of NbOI₂'s type", "series": ["A monolayer of NbOI₂: the biaxial strain changes", "A monolayer of NbOI₂: the strain along x (with y held) changes", "A monolayer of NbOI₂: the strain along y (with x held) changes", "Monolayers of NbOI₂'s type, with X and I: the element X changes", "Monolayers of NbOI₂'s type, with Nb and X: the element X changes"], "method": "Plane-wave PAW DFT in VASP, with static nuclei and a dipole correction, for a free-standing layer. It's relaxed in r²SCAN+rVV10 at 700 eV and 8×4 k-points, and everything is relaxed again in each of r²SCAN, PBEsol and LDA. The polar form's lattice is relaxed. HSE06 gives single points on the r²SCAN+rVV10 structures, at 450 eV and 6×4 k-points. Levels are generalised Kohn–Sham ones, on the mesh and the lines of symmetry, or for HSE06 on its mesh and at the main method's edges and valleys. Spin–orbit coupling is left out unless it's named, and starts with spin were tried in r²SCAN+rVV10. The layer's type of structure is assumed, and it may never have been made in that form. The polar form is tested by shaking it and relaxing it again without symmetry, in one cell. A reversal is the same in every cell, on the polar form's lattice. Its path is a climbing-image elastic band without symmetry, by way of the lowest of several forms that lie midway between the polarities. Any other of those that lies under that band's top gets a band too, and the lowest top, to within 1%, is the barrier. It's tested for a lower way beside it, by its curvatures or, if it's a midway form, by a shake. HSE06's barrier is only the highest of its energies at the summits and wells of r²SCAN+rVV10's path, and not its own saddle's. Real layers switch by nuclei and moving walls, so the barrier gives no coercive field or Curie temperature. The FFT grids are set by hand, so that compared runs share them, and VASP warns wherever one is under its accurate size.", "definitions": "The layer has metal–oxygen chains along x, which halogens bridge along y, in a rectangular cell of 8 atoms. Its polar shift is the metals' along x, from midway between their oxygens. The pairing is the difference between the long and short metal–metal distances along y. The polarisation is the dipole per area, from Berry phases on the straight way from no shift, and the effective charge is a metal's share of that dipole over the shift. The barrier is the top of the path over the polar form, with that form's lattice held.", "known_errors": ["Against measurements, r²SCAN+rVV10's mean absolute error, as a share of their mean, is 0.4% for lattice constants (16 values; 8% in changes between like cases, with 15 of 16 the right way; mark met); 21% for polar displacements in the types of NbOI₂ and CuInP₂S₆ (8 values, mostly too low; 33% in changes between like cases, with 5 of 5 the right way; mark missed); 5% for the metals' pairing in NbOI₂'s type (3 values, mostly too high; 16% in changes between like cases, with 3 of 3 the right way; mark met); and it's right on whether one cell is polar, antipolar or centred for 17 of 17 compounds (mark met). The marks are our own, and were set beforehand. Nearly all those measurements are of bulk crystals, and some at room temperature. They don't include the lattices of SnS, SnSe, GeS or GeSe, on which the methods differ far more.", "Polarisations and barriers weren't checked against measurements. In an early sample of these monolayers, r²SCAN+rVV10's barriers differ from the RPA's by 4.6% (4 cases, mostly above, and 8% at worst). A barrier depends steeply on the lattice. Repeats with other shakes and four times the search found no lower form, and moved the relaxed barriers by up to 0.2 meV a cell in SnS, GeSe and In₂Se₃, and 2.5 meV (0.9%) in CuInP₂S₆.", "In an early sample, Quantum ESPRESSO differs from VASP by 0.1% (2 cases, mostly below, and 0.8% at worst) in the polarisation, and 3.0% (2 cases, and 47% at worst) in the barrier. Each such percentage is the sum of the differences' sizes over the sum of the values'. A later case can differ by more than the sample's worst.", "Band edges and gaps weren't checked against measurements. These methods' gaps, HSE06's included, are usually under a free layer's quasiparticle gap."], "verdict": {"r²SCAN+rVV10": "The polar form is a local minimum.", "r²SCAN": "The polar form is a local minimum.", "PBEsol": "The polar form is a local minimum.", "LDA": "It has no polar well of 0.1 meV a cell or more.", "methods_agree_on_whether_it_has_a_stable_polar_form": "no"}, "form_relaxed_from_a_polar_start": {"r²SCAN+rVV10": {"lattice_A": [3.894, 7.511], "thickness_A": 4.6, "polar_shift_A": 0.108, "pairing_A": 1.274}, "r²SCAN": {"lattice_A": [3.916, 7.55], "thickness_A": 4.59, "polar_shift_A": 0.133, "pairing_A": 1.279}, "PBEsol": {"lattice_A": [3.86, 7.466], "thickness_A": 4.55, "polar_shift_A": 0.038, "pairing_A": 1.245}, "LDA": {"lattice_A": [3.834, 7.402], "thickness_A": 4.53, "polar_shift_A": 0.0, "pairing_A": 1.231}, "r²SCAN+rVV10_bonds_A": ["Nb: 1 O at 1.84, 1 O at 2.05, 2 I at 2.78, 2 I at 2.90"], "polarisation_pC_per_m": {"r²SCAN+rVV10": 113.0, "r²SCAN": 135.0, "PBEsol": 45.0, "HSE06": 111.0}, "effective_charge_e": {"r²SCAN+rVV10": 9.6, "r²SCAN": 9.4, "PBEsol": 10.4, "HSE06": 9.4}, "gap_eV": {"r²SCAN+rVV10": 1.127, "r²SCAN": 1.176, "PBEsol": 0.66, "PBEsol with spin–orbit coupling": 0.615, "LDA": 0.603, "HSE06": 1.771}, "valence_and_conduction_edges_against_the_vacuum_above_eV": {"r²SCAN+rVV10": [-5.535, -4.408], "r²SCAN": [-5.522, -4.346], "PBEsol": [-5.231, -4.571], "PBEsol with spin–orbit coupling": [-5.165, -4.55], "LDA": [-5.396, -4.793], "HSE06": [-5.928, -4.158]}, "their_places": {"r²SCAN+rVV10": ["X", "Γ"], "PBEsol with spin–orbit coupling": ["Γ", "Γ"], "HSE06": ["Γ", "Y"]}}, "other_forms'_energies_on_that_lattice_meV_per_cell": {"with no polar shift": {"r²SCAN+rVV10": 20.9, "r²SCAN": 45.67, "PBEsol": 0.37, "LDA": 0.0, "HSE06": 57.17}, "with the cell's two metals shifted opposite ways": {"r²SCAN+rVV10": 3.42, "r²SCAN": 5.2, "PBEsol": 0.24, "LDA": "relaxes to no shift"}, "antipolar, with alternate rows of cells reversed": {"r²SCAN+rVV10": 0.1, "r²SCAN": 0.4, "PBEsol": -0.1}}, "other_forms'_energies_on_their_own_lattices_meV_per_cell": {"with no polar shift": {"r²SCAN+rVV10": 8.88, "r²SCAN": 18.63, "PBEsol": 0.19, "LDA": 0.0}, "with the cell's two metals shifted opposite ways": {"r²SCAN+rVV10": 1.69, "r²SCAN": 2.89, "PBEsol": 0.09, "LDA": "relaxes to no shift"}}, "reversal_with_the_lattice_held": {"barrier_meV_per_cell": {"r²SCAN+rVV10": 11.22, "r²SCAN": 23.82, "PBEsol": 0.33, "HSE06": 30.29}, "methods_agree_that_the_top_is_above_the_polar_form": "yes", "route": {"r²SCAN+rVV10": "By the form with the cell's two metals shifted opposite ways, with a top on each side of that.", "r²SCAN": "By the form with the cell's two metals shifted opposite ways, with a top on each side of that.", "PBEsol": "By the form with the cell's two metals shifted opposite ways, which is its top to within 0.5 meV."}, "r²SCAN+rVV10_path": {"note": "The second half is the first one's image.", "distance_over_all_atoms_A": [0.0, 0.03, 0.08, 0.12, 0.17, 0.22], "energy_meV_per_cell": [0.0, 1.3, 7.9, 11.2, 6.1, 3.4], "polar_shift_A": [0.11, 0.1, 0.08, 0.05, 0.01, 0.0], "bonds_at_the_top_A": ["Nb: 1 O at 1.84, 1 O at 2.05, 2 I at 2.78, 2 I at 2.90", "Nb: 1 O at 1.94, 1 O at 1.95, 2 I at 2.78, 2 I at 2.89"], "largest_force_left_at_the_top_eV_per_A": 0.006}}, "other_forms_in_larger_cells": {"search": "The learned potential PET-MAD relaxed 96 shaken starts in cells of 1×1, 2×1 and 1×2, on the polar form's lattice. r²SCAN+rVV10 then roughly relaxed its lowest other forms, which can lead back to one that is listed above.", "r²SCAN+rVV10": [{"cell": "1×2", "energy_over_the_polar_form_meV_per_cell": 1.0, "space_group_within_0.1_A": "Pm", "size_of_its_step_V": 0.0, "thickness_A": 4.6}, {"cell": "1×1", "energy_over_the_polar_form_meV_per_cell": 3.0, "space_group_within_0.1_A": "P2/m", "size_of_its_step_V": 0.0, "thickness_A": 4.6}]}, "r²SCAN+rVV10_structure_relaxed_from_a_polar_start": {"cell_A": [[3.8938, 0.0, 0.0], [0.0, 7.5112, 0.0], [0.0, 0.0, 19.0]], "fractional_positions": {"Nb": "0.0361 0.7924 0.5000; 0.0361 0.2076 0.5000", "O": "0.5084 0.7883 0.5000; 0.5084 0.2117 0.5000", "I": "0.0057 0.0000 0.6209; 0.0057 0.0000 0.3791; 0.0007 0.5000 0.5991; 0.0007 0.5000 0.4009"}}, "run_times": ["r²SCAN+rVV10 relaxation in VASP, 7 runs (8 to 16 atoms): 336 to 1,847 s each on 32 vCPUs (AMD EPYC, Intel Xeon).", "r²SCAN+rVV10 relaxation in VASP, 7 runs (8 to 16 atoms): 365 to 844 s each on 16 vCPUs (AMD EPYC, Intel Xeon).", "r²SCAN+rVV10 single point and bands in VASP (8 atoms): 549 s on 32 vCPUs (Intel Xeon).", "r²SCAN+rVV10 elastic band in VASP, 3 runs (8 atoms): 1,994 to 2,532 s each on 32 vCPUs (AMD EPYC).", "r²SCAN+rVV10 Berry phases in VASP (8 atoms): 954 s on 32 vCPUs (AMD EPYC).", "r²SCAN relaxation in VASP, 5 runs (8 to 16 atoms): 407 to 1,645 s each on 16 vCPUs (AMD EPYC).", "r²SCAN single point and bands in VASP (8 atoms): 439 s on 32 vCPUs (AMD EPYC).", "r²SCAN relaxation in VASP, 4 runs (8 atoms): 454 to 1,504 s each on 32 vCPUs (AMD EPYC).", "r²SCAN elastic band in VASP, 2 runs (8 atoms): 2,062 to 3,815 s each on 32 vCPUs (AMD EPYC).", "r²SCAN Berry phases in VASP (8 atoms): 910 s on 32 vCPUs (AMD EPYC).", "PBEsol relaxation in VASP, 4 runs (8 atoms): 375 to 1,890 s each on 8 vCPUs (AMD EPYC).", "PBEsol single point and bands in VASP (8 atoms): 324 s on 16 vCPUs (AMD EPYC).", "PBEsol single point and bands with spin–orbit coupling in VASP (8 atoms): 2,065 s on 32 vCPUs (AMD EPYC).", "PBEsol relaxation in VASP, 6 runs (8 to 16 atoms): 372 to 1,029 s each on 16 vCPUs (AMD EPYC).", "PBEsol elastic band in VASP, 2 runs (8 atoms): 1,498 to 1,869 s each on 32 vCPUs (AMD EPYC, Intel Xeon).", "PBEsol Berry phases in VASP (8 atoms): 1,614 s on 16 vCPUs (AMD EPYC).", "LDA relaxation in VASP, 4 runs (8 atoms): 433 to 2,030 s each on 8 vCPUs (AMD EPYC).", "LDA single point and bands in VASP (8 atoms): 434 s on 16 vCPUs (AMD EPYC).", "LDA relaxation in VASP, 3 runs (8 atoms): 630 to 1,725 s each on 16 vCPUs (AMD EPYC).", "HSE06 single point in VASP, 4 runs (8 atoms): 1,149 to 2,691 s each on 32 vCPUs (AMD EPYC).", "r²SCAN+rVV10 single points with spin in VASP (8 atoms): 941 s on 32 vCPUs (AMD EPYC).", "r²SCAN+rVV10 single points with spin in VASP (8 atoms): 1,808 s on 16 vCPUs (AMD EPYC).", "HSE06 Berry phases in VASP (8 atoms): 2,054 s on 16 vCPUs (AMD EPYC).", "a search for other forms with the learned potential PET-MAD (16 atoms): 59 s on 16 vCPUs (AMD EPYC).", "r²SCAN+rVV10 single points in VASP, 2 runs (8 to 16 atoms): 305 to 354 s each on 16 vCPUs (AMD EPYC, Intel Xeon)."]}